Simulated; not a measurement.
{"formula": "MgSnO3", "space_group": "I4/mcm", "property": "Bader charges", "method": {"name": "r²SCAN, with Bader's analysis of the density", "program": "our DFT code", "known_error": "In our tests on over 100 crystals, our DFT code's and VASP's mean charges of an element differed by 0.01 e in the median, and by about 0.3 e at most, in perchlorates, where our DFT code's match a calculation with all the electrons."}, "notes": ["A Bader charge is not an oxidation state: in a salt it's usually smaller, and in an alloy it also counts how the atoms share the space.", "Our own script averages the atoms' charges, and gives any maximum of the density on a bond between two like atoms of a non-metal or metalloid to those atoms.", "The values leave out spin–orbit coupling.", "The remaining notes are on the crystal's structure and ground state.", "The gap of an oxide of Zn, Cd, In or tetravalent Sn in r²SCAN is often half the real one."], "structure": {"cell": {"a": 5.491, "c": 7.815}, "sites": [["Mg", "4b", 0, 0.5, 0.25], ["Sn", "4c", 0, 0, 0], ["O", "4a", 0, 0, 0.25], ["O", "8h", 0.1615, 0.6615, 0]], "relaxed_in": "r²SCAN", "starting_structure": "a guess, made by putting other elements into another crystal's structure, and relaxing or resizing it with learned potentials"}, "values": {"mean_charges_e": {"Mg": 1.78, "Sn": 2.63, "O": -1.47}, "mean_basin_volumes_Å3": {"Mg": 6.2, "Sn": 9.2, "O": 14.5}}, "ground_state": {"method": "r²SCAN", "program": "our DFT code", "energy_above_hull_meV_per_atom": 369, "magnetic_order": "none"}, "notes_on_the_results": {"notes": ["The remaining notes are on the crystal's structure and ground state.", "Another structure of this formula, one from the Materials Project in space group R-3, lies 360 meV per atom below the crystal."]}, "run_times": {"this_property": ["Our DFT code, r²SCAN single point with Bader charges (10 atoms, 7×7×7 k-mesh): 9 s on 4 vCPUs (AMD EPYC)."]}}